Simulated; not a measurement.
{"material": "amorphous Y₀.₆Hf₀.₄O₁.₇ on Ge", "family": "amorphous insulators on silicon, germanium and other cubic channels", "design": {"channel": "Ge", "host": "Y", "guest": "Hf", "share": 0.4, "nitrogen": 0}, "what": "one periodic stack of amorphous Y₀.₆Hf₀.₄O₁.₇ and Ge(001), with two interfaces", "formula": "Hf17Y26Ge88O89", "method": "A stack is periodic, with two abrupt interfaces on Ge(001), and has no native oxide, interlayer, hydrogen or fixed charge. The insulator has just enough extra anions to take the electrons of the faces' cut bonds. The insulator was melted and quenched between the faces by the learned potential PET-MAD, with every mass set to 25 u, under restraints that keep the channel whole, its back bonds free of anions, the anions apart and the film unpolarised. Then r²SCAN relaxed it for up to about eight steps at one k-point, with the channel's inner planes held, and lined up the two sides by the potentials at their atoms. The insulator's edges are medians over 6 cells of the glass alone, which PET-MAD quenched and r²SCAN relaxed. They are from PBE0 with 1/ε∞ of exact exchange, in one snapshot of PET-MAD's zero-point and 300 K vibrations. The channel's edges are HSE06's at r²SCAN's lattice, with the valence edge raised as spin–orbit coupling raises r²SCAN's. The code is our DFT code, but for the channel's lattice and spin–orbit shift and the glass's ε∞, which are VASP's.", "check_against_measurements": {"summary": "This method failed its check, against internal photoemission from one group on 12 channels and photoemission from seven groups on silicon. Between channels, a change in the insulator's conduction edge over the channel's valence edge was 0.68 eV off (root mean square), where 0.5 was allowed and predicting no change gives 0.70. A change of insulator was 0.69 eV off for electrons, against 0.64, and 0.87 for holes, against 0.92. Without silica, both were about twice as far off as predicting no change. Against internal photoemission, the conduction edges of insulators other than silica lay 0.5 eV too low on silicon, on average, and 0.5 eV too high on germanium. Barriers for holes were 0.7 eV too high on average, and Al₂O₃'s and HfO₂'s on silicon 0.9 to 2.3 eV too high. Nine of the alloy channels weren't compared, SiGe among them. The channel's gap, which the barrier for electrons subtracts, is unchecked, as are the density, the permittivity and the bonds.", "properties": {}}, "caveats": ["The potential feels no long-range field, and it sets where the ions near the interface end up, and so the interface's dipole. Melting eight pairs again in r²SCAN moved their mean barriers by up to 0.7 eV, and the standard errors leave that out.", "A stack has a gap if r²SCAN gives it over 0.3 eV at its one k-point. The others are averaged in, and the mean is unsound if they are the majority.", "By our own rule, a cell is partly crystallised if its cations' strongest Bragg peak is over half a perfect crystal's. Glassy ones have 0.15 to 0.4 of it, and some lie between.", "The hybrid's gaps of these glasses can miss those of real films by about 2 eV either way. Silica's is 9.9 eV against a measured 8.9 (Afanas'ev and Stesmans, 2000)."], "this_stack": {"electron_barrier_ev": 2.238, "hole_barrier_ev": 3.141, "r2scan_gap_at_one_k_point_ev": 0.871}, "mean_of_all_stacks": {"electron_barrier_ev": 2.687, "hole_barrier_ev": 2.691, "percent_with_a_gap": 90.0}, "partly_crystallised": false, "strongest_bragg_peak_of_the_cations": 0.346, "mean_atom_of_the_channel_faces": {"bonds_to_insulator_anions": 2.188, "bonds_to_insulator_cations": 0.0, "bonds_along_the_face": 0.0, "share_with_under_four_bonds": 0.0}, "largest_force_left_ev_angstrom": 0.082, "quench_ps": 13.8, "structure_from_learned_potential": {"lattice_angstrom": [[11.361, 0.0, 0.0], [0.0, 11.361, 0.0], [0.0, 0.0, 30.596]], "sites_fractional": [["Ge", 0.9939, 0.9864, 0.4649], ["Ge", 0.2878, 0.2674, 0.4718], ["Ge", 0.9817, 0.4729, 0.4636], ["Ge", 0.2801, 0.7673, 0.4609], ["Ge", 0.4826, 0.9807, 0.464], ["Ge", 0.7609, 0.2555, 0.4597], ["Ge", 0.4859, 0.4828, 0.4613], ["Ge", 0.775, 0.7705, 0.4745], ["Ge", 0.1352, 0.3689, 0.4221], ["Ge", 0.3766, 0.123, 0.4189], ["Ge", 0.1313, 0.8745, 0.4184], ["Ge", 0.377, 0.6216, 0.4152], ["Ge", 0.6216, 0.3696, 0.416], ["Ge", 0.8791, 0.119, 0.417], ["Ge", 0.632, 0.8704, 0.4224], ["Ge", 0.8746, 0.6284, 0.4226], ["Ge", 0.0054, 0.249, 0.3731], ["Ge", 0.2482, 0.0036, 0.3718], ["Ge", 0.0007, 0.7491, 0.3736], ["Ge", 0.2475, 0.4983, 0.3719], ["Ge", 0.498, 0.2466, 0.371], ["Ge", 0.7483, 0.9967, 0.3727], ["Ge", 0.5066, 0.7496, 0.3727], ["Ge", 0.7497, 0.5031, 0.3735], ["Ge", 0.125, 0.125, 0.3249], ["Ge", 0.375, 0.375, 0.3249], ["Ge", 0.125, 0.625, 0.3249], ["Ge", 0.375, 0.875, 0.3249], ["Ge", 0.625, 0.125, 0.3249], ["Ge", 0.875, 0.375, 0.3249], ["Ge", 0.625, 0.625, 0.3249], ["Ge", 0.875, 0.875, 0.3249], ["Ge", 0.0, 0.0, 0.2785], ["Ge", 0.25, 0.25, 0.2785], ["Ge", 0.0, 0.5, 0.2785], ["Ge", 0.25, 0.75, 0.2785], ["Ge", 0.5, 0.0, 0.2785], ["Ge", 0.75, 0.25, 0.2785], ["Ge", 0.5, 0.5, 0.2785], ["Ge", 0.75, 0.75, 0.2785], ["Ge", 0.125, 0.375, 0.2321], ["Ge", 0.375, 0.125, 0.2321], ["Ge", 0.125, 0.875, 0.2321], ["Ge", 0.375, 0.625, 0.2321], ["Ge", 0.625, 0.375, 0.2321], ["Ge", 0.875, 0.125, 0.2321], ["Ge", 0.625, 0.875, 0.2321], ["Ge", 0.875, 0.625, 0.2321], ["Ge", 0.0, 0.25, 0.1857], ["Ge", 0.25, 0.0, 0.1857], ["Ge", 0.0, 0.75, 0.1857], ["Ge", 0.25, 0.5, 0.1857], ["Ge", 0.5, 0.25, 0.1857], ["Ge", 0.75, 0.0, 0.1857], ["Ge", 0.5, 0.75, 0.1857], ["Ge", 0.75, 0.5, 0.1857], ["Ge", 0.125, 0.125, 0.1392], ["Ge", 0.375, 0.375, 0.1392], ["Ge", 0.125, 0.625, 0.1392], ["Ge", 0.375, 0.875, 0.1392], ["Ge", 0.625, 0.125, 0.1392], ["Ge", 0.875, 0.375, 0.1392], ["Ge", 0.625, 0.625, 0.1392], ["Ge", 0.875, 0.875, 0.1392], ["Ge", 0.9938, 0.0027, 0.0917], ["Ge", 0.2471, 0.2566, 0.0934], ["Ge", 0.9965, 0.5056, 0.0897], ["Ge", 0.2467, 0.7563, 0.091], ["Ge", 0.503, 0.9958, 0.0929], ["Ge", 0.7509, 0.2501, 0.0922], ["Ge", 0.4997, 0.5052, 0.089], ["Ge", 0.7511, 0.7503, 0.0899], ["Ge", 0.1243, 0.3788, 0.0445], ["Ge", 0.3747, 0.1268, 0.052], ["Ge", 0.1035, 0.8667, 0.045], ["Ge", 0.3861, 0.6466, 0.0416], ["Ge", 0.6293, 0.3756, 0.0441], ["Ge", 0.8899, 0.1468, 0.0431], ["Ge", 0.6316, 0.8806, 0.0431], ["Ge", 0.8676, 0.6266, 0.0386], ["Ge", 0.0221, 0.2627, 0.9852], ["Ge", 0.233, 0.0132, 0.0115], ["Ge", 0.9901, 0.7393, 0.9801], ["Ge", 0.2365, 0.5367, 0.0013], ["Ge", 0.4969, 0.2429, 0.0028], ["Ge", 0.7303, 0.0419, 0.0021], ["Ge", 0.5327, 0.746, 0.9876], ["Ge", 0.7811, 0.4573, 0.9931], ["O", 0.7313, 0.4445, 0.9373], ["O", 0.435, 0.2901, 0.9513], ["Hf", 0.5744, 0.7272, 0.8852], ["O", 0.1184, 0.6374, 0.8038], ["Hf", 0.663, 0.678, 0.6826], ["Hf", 0.1065, 0.7917, 0.8361], ["O", 0.0345, 0.5061, 0.7406], ["O", 0.9398, 0.8513, 0.828], ["O", 0.2139, 0.1822, 0.8883], ["O", 0.7344, 0.733, 0.5267], ["Y", 0.8785, 0.465, 0.7024], ["Y", 0.4279, 0.8104, 0.7938], ["O", 0.4884, 0.2215, 0.605], ["Y", 0.1672, 0.6482, 0.7328], ["Y", 0.2673, 0.0518, 0.8353], ["O", 0.435, 0.958, 0.8459], ["Y", 0.7578, 0.7977, 0.7925], ["Y", 0.0992, 0.0246, 0.928], ["O", 0.9936, 0.0625, 0.8661], ["Hf", 0.7763, 0.2616, 0.7892], ["O", 0.1179, 0.8202, 0.7067], ["Y", 0.6272, 0.114, 0.5634], ["Y", 0.8559, 0.3465, 0.555], ["O", 0.9676, 0.2892, 0.8065], ["Y", 0.698, 0.0404, 0.7242], ["Y", 0.2859, 0.7738, 0.9211], ["O", 0.5278, 0.0722, 0.6872], ["O", 0.4814, 0.7138, 0.679], ["O", 0.141, 0.103, 0.7822], ["Hf", 0.8819, 0.6489, 0.606], ["Hf", 0.3735, 0.3434, 0.5694], ["O", 0.1492, 0.1318, 0.9866], ["O", 0.6877, 0.7208, 0.6153], ["O", 0.653, 0.8629, 0.6859], ["O", 0.3227, 0.0003, 0.6552], ["O", 0.8688, 0.3653, 0.4763], ["O", 0.9979, 0.2631, 0.594], ["Y", 0.2173, 0.9833, 0.7253], ["Hf", 0.5755, 0.0652, 0.8224], ["O", 0.6465, 0.9217, 0.8692], ["O", 0.2201, 0.6922, 0.5042], ["O", 0.3914, 0.8964, 0.7311], ["Hf", 0.4686, 0.8999, 0.6731], ["O", 0.6975, 0.6491, 0.7466], ["Y", 0.951, 0.0448, 0.7923], ["O", 0.7238, 0.2611, 0.5976], ["O", 0.8499, 0.1691, 0.7389], ["O", 0.8419, 0.6329, 0.6709], ["O", 0.5283, 0.0636, 0.5077], ["O", 0.0387, 0.0315, 0.5186], ["O", 0.1108, 0.3502, 0.9407], ["O", 0.6958, 0.3659, 0.8358], ["O", 0.5969, 0.6473, 0.9507], ["O", 0.6061, 0.5152, 0.6676], ["O", 0.8917, 0.8796, 0.4886], ["Y", 0.9067, 0.1926, 0.661], ["Y", 0.5847, 0.3558, 0.8944], ["Hf", 0.614, 0.3502, 0.6401], ["O", 0.0168, 0.4816, 0.5194], ["O", 0.0292, 0.328, 0.6861], ["O", 0.5178, 0.4397, 0.5869], ["Y", 0.6186, 0.6019, 0.5627], ["O", 0.5551, 0.9539, 0.6095], ["Hf", 0.4363, 0.2774, 0.7579], ["O", 0.9478, 0.4624, 0.8807], ["O", 0.48, 0.3188, 0.6888], ["O", 0.9372, 0.6262, 0.9377], ["O", 0.766, 0.3287, 0.6748], ["O", 0.1731, 0.4304, 0.8664], ["O", 0.517, 0.4463, 0.7723], ["Hf", 0.2869, 0.3347, 0.9127], ["O", 0.2715, 0.9448, 0.9605], ["O", 0.562, 0.5652, 0.4984], ["Y", 0.9645, 0.9107, 0.6822], ["O", 0.0381, 0.9975, 0.6049], ["O", 0.3474, 0.6377, 0.7648], ["O", 0.2581, 0.468, 0.5793], ["O", 0.773, 0.0992, 0.8211], ["O", 0.2539, 0.524, 0.6841], ["Hf", 0.9432, 0.9091, 0.5619], ["O", 0.4059, 0.3938, 0.8702], ["Y", 0.3144, 0.5212, 0.8254], ["O", 0.9829, 0.8639, 0.943], ["Y", 0.1309, 0.141, 0.5758], ["O", 0.0253, 0.5481, 0.616], ["O", 0.3959, 0.3765, 0.4947], ["O", 0.9207, 0.3934, 0.986], ["Y", 0.1508, 0.4154, 0.6401], ["O", 0.9895, 0.7351, 0.559], ["O", 0.5982, 0.1304, 0.9824], ["Hf", 0.0869, 0.5298, 0.9178], ["O", 0.8002, 0.0288, 0.6601], ["O", 0.1925, 0.9021, 0.8801], ["O", 0.6139, 0.1965, 0.7686], ["O", 0.4143, 0.1502, 0.8017], ["O", 0.1374, 0.6549, 0.974], ["O", 0.2739, 0.5054, 0.9444], ["Y", 0.4305, 0.5358, 0.7086], ["O", 0.4802, 0.8298, 0.9378], ["Y", 0.5502, 0.0141, 0.922], ["Y", 0.13, 0.6012, 0.5528], ["O", 0.7347, 0.2209, 0.5143], ["O", 0.2881, 0.3724, 0.7739], ["O", 0.5715, 0.1628, 0.8795], ["O", 0.2647, 0.2534, 0.6174], ["O", 0.7362, 0.9848, 0.9482], ["O", 0.6124, 0.9331, 0.7783], ["O", 0.2621, 0.2263, 0.5274], ["O", 0.8555, 0.9156, 0.7455], ["O", 0.3809, 0.8717, 0.4833], ["Y", 0.0205, 0.2611, 0.8781], ["O", 0.5909, 0.7086, 0.8167], ["O", 0.3006, 0.1915, 0.7172], ["O", 0.7819, 0.9841, 0.5677], ["O", 0.3962, 0.6972, 0.8658], ["O", 0.8213, 0.6042, 0.8266], ["O", 0.2182, 0.8742, 0.795], ["Y", 0.1286, 0.272, 0.7465], ["O", 0.0514, 0.0737, 0.698], ["O", 0.7862, 0.5172, 0.5776], ["O", 0.8874, 0.8277, 0.6219], ["O", 0.6242, 0.5519, 0.8716], ["O", 0.1445, 0.6737, 0.8861], ["O", 0.7974, 0.4349, 0.7662], ["Hf", 0.7163, 0.9022, 0.6226], ["Y", 0.9725, 0.496, 0.807], ["Hf", 0.661, 0.5287, 0.8014], ["O", 0.9638, 0.1766, 0.9404], ["Hf", 0.3918, 0.164, 0.6602], ["O", 0.76, 0.7426, 0.8924], ["Y", 0.8377, 0.9263, 0.8917], ["Hf", 0.8029, 0.5718, 0.8949]]}, "structure_after_r2scan": {"lattice_angstrom": [[11.361, 0.0, 0.0], [0.0, 11.361, 0.0], [0.0, 0.0, 30.596]], "sites_fractional": [["Ge", 0.991, 0.9857, 0.4648], ["Ge", 0.286, 0.2678, 0.4713], ["Ge", 0.9814, 0.4717, 0.4634], ["Ge", 0.2801, 0.7678, 0.462], ["Ge", 0.481, 0.9827, 0.464], ["Ge", 0.7601, 0.2566, 0.4598], ["Ge", 0.4834, 0.4841, 0.4609], ["Ge", 0.7768, 0.7661, 0.4749], ["Ge", 0.1343, 0.3698, 0.4221], ["Ge", 0.3767, 0.1236, 0.4188], ["Ge", 0.1306, 0.8741, 0.4195], ["Ge", 0.3747, 0.6228, 0.4153], ["Ge", 0.6206, 0.3703, 0.4166], ["Ge", 0.8771, 0.1193, 0.4174], ["Ge", 0.6315, 0.8699, 0.4242], ["Ge", 0.8758, 0.6269, 0.4226], ["Ge", 0.0048, 0.2486, 0.3727], ["Ge", 0.2473, 0.0029, 0.3717], ["Ge", 0.0007, 0.7493, 0.3731], ["Ge", 0.2472, 0.4985, 0.3712], ["Ge", 0.498, 0.2471, 0.3705], ["Ge", 0.7473, 0.9949, 0.3725], ["Ge", 0.5068, 0.7499, 0.3726], ["Ge", 0.7498, 0.5024, 0.373], ["Ge", 0.125, 0.125, 0.3249], ["Ge", 0.375, 0.375, 0.3249], ["Ge", 0.125, 0.625, 0.3249], ["Ge", 0.375, 0.875, 0.3249], ["Ge", 0.625, 0.125, 0.3249], ["Ge", 0.875, 0.375, 0.3249], ["Ge", 0.625, 0.625, 0.3249], ["Ge", 0.875, 0.875, 0.3249], ["Ge", 0.0, 0.0, 0.2785], ["Ge", 0.25, 0.25, 0.2785], ["Ge", 0.0, 0.5, 0.2785], ["Ge", 0.25, 0.75, 0.2785], ["Ge", 0.5, 0.0, 0.2785], ["Ge", 0.75, 0.25, 0.2785], ["Ge", 0.5, 0.5, 0.2785], ["Ge", 0.75, 0.75, 0.2785], ["Ge", 0.125, 0.375, 0.2321], ["Ge", 0.375, 0.125, 0.2321], ["Ge", 0.125, 0.875, 0.2321], ["Ge", 0.375, 0.625, 0.2321], ["Ge", 0.625, 0.375, 0.2321], ["Ge", 0.875, 0.125, 0.2321], ["Ge", 0.625, 0.875, 0.2321], ["Ge", 0.875, 0.625, 0.2321], ["Ge", 0.0, 0.25, 0.1857], ["Ge", 0.25, 0.0, 0.1857], ["Ge", 0.0, 0.75, 0.1857], ["Ge", 0.25, 0.5, 0.1857], ["Ge", 0.5, 0.25, 0.1857], ["Ge", 0.75, 0.0, 0.1857], ["Ge", 0.5, 0.75, 0.1857], ["Ge", 0.75, 0.5, 0.1857], ["Ge", 0.125, 0.125, 0.1392], ["Ge", 0.375, 0.375, 0.1392], ["Ge", 0.125, 0.625, 0.1392], ["Ge", 0.375, 0.875, 0.1392], ["Ge", 0.625, 0.125, 0.1392], ["Ge", 0.875, 0.375, 0.1392], ["Ge", 0.625, 0.625, 0.1392], ["Ge", 0.875, 0.875, 0.1392], ["Ge", 0.9941, 0.0004, 0.0921], ["Ge", 0.2471, 0.2559, 0.0937], ["Ge", 0.9968, 0.5041, 0.0899], ["Ge", 0.2469, 0.7551, 0.0914], ["Ge", 0.5022, 0.9956, 0.0934], ["Ge", 0.7508, 0.2491, 0.092], ["Ge", 0.4996, 0.5047, 0.09], ["Ge", 0.7511, 0.749, 0.0906], ["Ge", 0.122, 0.3751, 0.0441], ["Ge", 0.3716, 0.1228, 0.052], ["Ge", 0.1026, 0.8622, 0.0455], ["Ge", 0.3845, 0.6438, 0.0419], ["Ge", 0.6245, 0.3738, 0.0446], ["Ge", 0.8894, 0.1427, 0.0433], ["Ge", 0.6298, 0.8783, 0.0439], ["Ge", 0.866, 0.6239, 0.0388], ["Ge", 0.0183, 0.2574, 0.9864], ["Ge", 0.2292, 0.009, 0.0123], ["Ge", 0.9887, 0.7322, 0.9816], ["Ge", 0.2345, 0.5328, 0.0028], ["Ge", 0.496, 0.2377, 0.0043], ["Ge", 0.73, 0.0371, 0.0035], ["Ge", 0.5299, 0.745, 0.9889], ["Ge", 0.7762, 0.4554, 0.9947], ["O", 0.7299, 0.4409, 0.9386], ["O", 0.4327, 0.2821, 0.9527], ["Hf", 0.5741, 0.7238, 0.886], ["O", 0.1236, 0.6245, 0.8054], ["Hf", 0.6554, 0.675, 0.6807], ["Hf", 0.1068, 0.7819, 0.836], ["O", 0.0112, 0.5324, 0.7391], ["O", 0.94, 0.8424, 0.8278], ["O", 0.2105, 0.1757, 0.8897], ["O", 0.7445, 0.7236, 0.528], ["Y", 0.8627, 0.4694, 0.7031], ["Y", 0.4276, 0.8025, 0.794], ["O", 0.4865, 0.2199, 0.6055], ["Y", 0.1614, 0.6488, 0.7326], ["Y", 0.264, 0.0453, 0.8361], ["O", 0.432, 0.9521, 0.8456], ["Y", 0.7585, 0.7867, 0.7896], ["Y", 0.0939, 0.0198, 0.9286], ["O", 0.9885, 0.0566, 0.8673], ["Hf", 0.7728, 0.2543, 0.7899], ["O", 0.114, 0.8217, 0.7061], ["Y", 0.6252, 0.1143, 0.563], ["Y", 0.8552, 0.347, 0.5548], ["O", 0.9649, 0.2839, 0.8067], ["Y", 0.6947, 0.0345, 0.7246], ["Y", 0.2852, 0.7731, 0.921], ["O", 0.523, 0.0702, 0.6884], ["O", 0.4736, 0.7107, 0.6781], ["O", 0.1362, 0.0894, 0.7832], ["Hf", 0.8762, 0.6479, 0.6031], ["Hf", 0.3675, 0.341, 0.5691], ["O", 0.145, 0.1275, 0.9881], ["O", 0.6774, 0.7218, 0.6137], ["O", 0.6485, 0.8591, 0.6859], ["O", 0.3188, 0.9953, 0.6556], ["O", 0.8681, 0.3657, 0.477], ["O", 0.9972, 0.2649, 0.5955], ["Y", 0.2178, 0.9763, 0.726], ["Hf", 0.5709, 0.0594, 0.8228], ["O", 0.6416, 0.9131, 0.872], ["O", 0.2278, 0.6938, 0.5071], ["O", 0.3929, 0.8939, 0.7319], ["Hf", 0.4644, 0.8969, 0.673], ["O", 0.6937, 0.6381, 0.7445], ["Y", 0.9453, 0.0353, 0.7937], ["O", 0.7279, 0.2574, 0.5998], ["O", 0.8462, 0.1618, 0.7401], ["O", 0.8312, 0.6309, 0.6673], ["O", 0.5218, 0.0656, 0.5087], ["O", 0.0347, 0.0312, 0.5191], ["O", 0.1053, 0.3469, 0.9425], ["O", 0.6929, 0.3606, 0.8371], ["O", 0.5964, 0.6467, 0.9527], ["O", 0.598, 0.512, 0.6661], ["O", 0.8901, 0.8784, 0.489], ["Y", 0.8921, 0.1986, 0.6594], ["Y", 0.5825, 0.3503, 0.8955], ["Hf", 0.6074, 0.347, 0.6398], ["O", 0.0155, 0.4835, 0.5194], ["O", 0.015, 0.3329, 0.688], ["O", 0.5137, 0.4358, 0.5856], ["Y", 0.6128, 0.5982, 0.5623], ["O", 0.5511, 0.9573, 0.6105], ["Hf", 0.4301, 0.2707, 0.758], ["O", 0.948, 0.4588, 0.8805], ["O", 0.4732, 0.3158, 0.6889], ["O", 0.9361, 0.6171, 0.9399], ["O", 0.7523, 0.3249, 0.6778], ["O", 0.1735, 0.4227, 0.8684], ["O", 0.5079, 0.44, 0.7744], ["Hf", 0.2845, 0.3297, 0.9135], ["O", 0.2658, 0.9406, 0.9612], ["O", 0.5558, 0.5696, 0.4982], ["Y", 0.9657, 0.9179, 0.6795], ["O", 0.0326, 0.9956, 0.6054], ["O", 0.3458, 0.6318, 0.7642], ["O", 0.2545, 0.4658, 0.5808], ["O", 0.7693, 0.0928, 0.8229], ["O", 0.2432, 0.519, 0.6852], ["Hf", 0.9387, 0.9077, 0.5612], ["O", 0.4047, 0.3882, 0.8716], ["Y", 0.3114, 0.508, 0.8228], ["O", 0.9797, 0.8567, 0.9447], ["Y", 0.1268, 0.1385, 0.5757], ["O", 0.0177, 0.546, 0.6142], ["O", 0.3928, 0.3773, 0.4944], ["O", 0.9108, 0.3818, 0.9916], ["Y", 0.1393, 0.4117, 0.6397], ["O", 0.992, 0.7367, 0.5596], ["O", 0.5988, 0.1263, 0.9843], ["Hf", 0.0864, 0.5253, 0.9185], ["O", 0.7962, 0.0281, 0.6603], ["O", 0.1868, 0.8972, 0.88], ["O", 0.6094, 0.1906, 0.7699], ["O", 0.4093, 0.1448, 0.8022], ["O", 0.1356, 0.6478, 0.9758], ["O", 0.2726, 0.4971, 0.9467], ["Y", 0.4225, 0.531, 0.708], ["O", 0.4768, 0.8284, 0.9398], ["Y", 0.5503, 0.0108, 0.9238], ["Y", 0.1306, 0.6016, 0.5531], ["O", 0.732, 0.2241, 0.5148], ["O", 0.2791, 0.3619, 0.7739], ["O", 0.5687, 0.1565, 0.8801], ["O", 0.2604, 0.2496, 0.6174], ["O", 0.7362, 0.9813, 0.9494], ["O", 0.6134, 0.9264, 0.7797], ["O", 0.2562, 0.2275, 0.527], ["O", 0.8547, 0.9104, 0.7444], ["O", 0.3779, 0.8759, 0.4836], ["Y", 0.0195, 0.2562, 0.8785], ["O", 0.5923, 0.7022, 0.8169], ["O", 0.2972, 0.1821, 0.7174], ["O", 0.7765, 0.9824, 0.5675], ["O", 0.398, 0.697, 0.8671], ["O", 0.8185, 0.598, 0.8263], ["O", 0.2195, 0.8617, 0.7951], ["Y", 0.1189, 0.2488, 0.743], ["O", 0.0541, 0.0805, 0.6986], ["O", 0.779, 0.5117, 0.5782], ["O", 0.881, 0.8264, 0.6212], ["O", 0.6233, 0.5472, 0.873], ["O", 0.1434, 0.6697, 0.8875], ["O", 0.7913, 0.427, 0.7674], ["Hf", 0.7116, 0.9016, 0.6223], ["Y", 0.969, 0.4891, 0.8058], ["Hf", 0.6567, 0.5215, 0.8024], ["O", 0.9616, 0.1726, 0.941], ["Hf", 0.3878, 0.1593, 0.6599], ["O", 0.7614, 0.7357, 0.894], ["Y", 0.8341, 0.918, 0.8922], ["Hf", 0.8024, 0.5656, 0.8951]]}, "definitions": "The barrier for holes is the channel's valence edge less the insulator's, and that for electrons is the insulator's conduction edge less the channel's. By our own rule, the glass's valence edge passes over one filled level for every 20 anions, which in oxides usually puts it 0.2 to 0.7 eV under the highest, and with nitrogen can put it further. Its conduction edge passes over up to as many empty levels that are spread over fewer than ten atoms.", "run_times": ["r²SCAN and HSE06 on the channel's crystal in our DFT code (8 atoms): 44 s on 16 vCPUs (Intel Xeon).", "melt, quench and vibrations of the glass with PET-MAD, 6 runs (100 atoms): 817 to 2,435 s each on 4 vCPUs (AMD EPYC, Intel Xeon).", "r²SCAN relaxation of the glass in our DFT code, 6 runs (100 atoms): 162 to 617 s each on 16 vCPUs (AMD EPYC, Intel Xeon).", "levels of the glass in our DFT code, once with HSE06 and twice with dielectric-dependent PBE0, 6 runs (100 atoms): 438 to 1,400 s each on 16 vCPUs (AMD EPYC, Intel Xeon).", "melt and quench of the insulator on the channel with PET-MAD, 10 runs (220 atoms): 492 to 1,293 s each on 16 vCPUs (AMD EPYC, Intel Xeon).", "r²SCAN relaxation of the stack in our DFT code, 10 runs (220 atoms): 246 to 796 s each on 16 vCPUs (AMD EPYC, Intel Xeon)."]}